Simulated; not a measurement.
{"formula": "MgZr2Ir9", "space_group": "P4/mmm", "property": "relaxed structure and formation energy", "method": {"name": "r²SCAN", "program": "dft", "known_error": "On alloys and other crystals with few anions or none in our tests, it missed measured formation enthalpies by 0.05 eV per atom and volumes by 1.5% on average. Its competing phases and elements may have used any of our builds. Put on one zero, their energies agreed within 0.13 meV per atom in nine of ten, but about one magnetic run in fifty ended in another state."}, "notes": ["A learned potential took the relaxation's first steps, and DFT finished it. No distortion of lower symmetry was looked for, except any that an order of spins or orbitals brings, so the crystal may be unstable against one.", "The values with spin–orbit coupling rest on a further run, with no atom moved and the spins started along c. All the others leave it out.", "The hull is built from a list of measured and predicted phases of these elements, in the same method. Most of those were relaxed by a learned potential and then loosely by DFT, which in a few left the potential's cell as it was.", "In our tests the cohesive energies of 22 transition metals missed by 0.4 eV per atom on average, and a compound carries its elements' errors in proportion.", "The states at the Fermi level are averaged over about 0.1 eV.", "A label such as Ir1 counts that element's sites, in the structure's order.", "The formation energy is relative to hcp Mg, ω-Zr (lower in r²SCAN than its usual form) and fcc Ir.", "Our list of phases has no other structure of this formula, so none was compared."], "caution": "Some of these results are doubtful; see the notes after them.", "structure": {"cell": {"a": 3.945, "c": 11.689}, "sites": [["Mg", "1a", 0, 0, 0], ["Zr", "2g", 0, 0, 0.3292], ["Ir", "1c", 0.5, 0.5, 0], ["Ir", "2e", 0, 0.5, 0.5], ["Ir", "2h", 0.5, 0.5, 0.3324], ["Ir", "4i", 0, 0.5, 0.1612]], "relaxed_in": "r²SCAN", "before_relaxation": {"source": "a calculated one from the Alexandria database", "space_group": "P4/mmm", "cell": {"a": 3.973, "c": 11.795}, "sites": [["Mg", "1a", 0, 0, 0], ["Zr", "2g", 0, 0, 0.3291], ["Ir", "1c", 0.5, 0.5, 0], ["Ir", "2e", 0, 0.5, 0.5], ["Ir", "2h", 0.5, 0.5, 0.3325], ["Ir", "4i", 0, 0.5, 0.1613]]}}, "values": {"formation_energy_eV_per_atom": -0.572, "energy_above_hull_meV_per_atom": 56, "cohesive_energy_eV_per_atom": 7.01, "band_gap_eV": 0.0, "states_at_fermi_level_per_eV_per_atom": 0.84, "unenhanced_sommerfeld_coefficient_mJ_per_K2_per_mol_of_atoms": 1.98, "density_g_per_cm3": 17.68, "volume_Å3_per_atom": 15.16, "magnetic_order": "antiferromagnetic", "kind_of_order_is_decided_in_this_method": true, "net_moment_μB_per_formula_unit": 0.0, "formation_energy_with_spin_orbit_eV_per_atom": -0.567, "band_gap_with_spin_orbit_eV": 0.0, "states_at_fermi_level_with_spin_orbit_per_eV_per_atom": 0.92, "dimensions_of_bonding": 3, "is_polar": false, "nearest_neighbours_Å": {"Ir–Ir": 2.73, "Mg–Ir": 2.73, "Zr–Ir": 2.78}, "neighbours": {"Mg": "12 Ir (8 at 2.73 and 4 at 2.79 Å) [cuboctahedron]", "Zr": "12 Ir (4 at 2.78, 4 at 2.79 and 4 at 2.81 Å) [cuboctahedron]", "Ir1": "8 Ir at 2.73 Å and 4 Mg at 2.79 Å [cuboctahedron]", "Ir2": "8 Ir (4 at 2.78 and 4 at 2.79 Å) and 4 Zr at 2.81 Å [cuboctahedron]", "Ir3": "8 Ir (4 at 2.78 and 4 at 2.81 Å) and 4 Zr at 2.79 Å [cuboctahedron]", "Ir4": "2 Mg at 2.73 Å, 8 Ir (2 at 2.73, 4 at 2.79 and 2 at 2.81 Å) and 2 Zr at 2.78 Å [cuboctahedron]"}, "shortest_distances_of_other_pairs_Å": {"Mg–Zr": 3.85, "Mg–Mg": 3.94, "Zr–Zr": 3.94}, "lowest_mixture_of_other_formulas": [{"formula": "ZrIr3", "space_group": "Pm-3m", "share_of_atoms": 0.667, "formation_energy_eV_per_atom": -0.802, "structure_is_from": "the Materials Project"}, {"formula": "MgIr3", "space_group": "Imm2", "share_of_atoms": 0.333, "formation_energy_eV_per_atom": -0.28, "structure_is_by_analogy": true}], "energy_above_that_mixture_meV_per_atom": 56}, "notes_on_the_results": {"notes": ["DFT often gives a metal weak moments that the real one lacks, so this one's may not be real.", "The moments vanish in a run with spin–orbit coupling, so the magnetic order that is given may exist only without it."]}, "run_times": {"relaxation_and_ground_state": ["The learned potential PET-MAD, first guess at the structure, which DFT may not use (12 atoms): 40 s on 4 vCPUs (AMD EPYC).", "r²SCAN single point, 14 runs (12 atoms): from 14 s (243 k-points, light settings) to 39 s (648 k-points) on 4 vCPUs (Intel Xeon), summing to 6.6 min.", "r²SCAN single point, 8 runs (spin-polarised): from 15 s (12 atoms, 243 k-points, light settings) to 36 s (24 atoms, 324 k-points) on 16 vCPUs, summing to 2.8 min.", "r²SCAN relaxation (12 atoms, 196 k-points, spin-polarised, 4 steps): 15 s on 16 vCPUs (AMD EPYC).", "r²SCAN single point with band energies (24 atoms, 324 k-points, bands at 77 k-points, spin-polarised): 47 s on 16 vCPUs (AMD EPYC).", "r²SCAN single point with density of states (24 atoms, 98 k-points, 784-point k-mesh for the density of states, spin-polarised): 34 s on 16 vCPUs (AMD EPYC).", "r²SCAN+SOC single point with density of states, 2 runs (24 atoms, 98 k-points, 784-point k-mesh for the density of states): 2.3 to 5.0 min each on 16 vCPUs.", "r²SCAN+SOC single point with density of states (24 atoms, 98 k-points, 784-point k-mesh for the density of states): 32 min on 32 vCPUs (Intel Xeon).", "Together these used 20 vCPU-hours."]}}